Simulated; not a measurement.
{"material": "amorphous SiO₂/largely crystalline HfO₂ with an oxide layer of 75% Y and 25% Lu", "family": "dipole layers between amorphous silica and largely crystalline hafnia", "design": {"dopant": "Y", "codopant": "Lu", "share": 25}, "added_cations_1e14_per_cm2": {"Lu": 1.81, "Y": 5.44}, "method": "Learned potentials made this structure. NEP89 quenched the two films, and PET-MAD relaxed them, and then, with every mass set to 25 u, melted the middle of the stack at 5000 K, held it at 3200 K for 4.5 ps, cooled it to 1400 K in 9 ps and then to 100 K, and relaxed it. r²SCAN at 500 eV (PAW, Γ point, dipole correction) then relaxed it for up to 12 steps, towards 0.12 eV/Å. Atoms tagged 0 stayed where the potentials put them, and those tagged 2 moved as one body. The undoped stacks' and crystalline oxides' values were calculated beforehand in the DFT code, with the same PAW files. A threshold shift is the vacuum step of a blank, which is the same stack with a layer of HfO₂, less this stack's.", "check_against_measurements": "This method missed its check: for six elements, differences between mean shifts were 0.32 V off, where 0.25 was allowed and predicting no change gives 0.44. That supports a large change's direction, and not its size. The other quantities are unchecked. No measured shift was compared for Lu. Measured with Y alone, in other stacks: −0.14 V for 0.1 nm of its oxide, and −0.22 V for 0.7 nm (Zheng et al., IEEE Transactions on Electron Devices, 2022).", "limits": "There is no silicon channel, gate metal or fixed charge, and the layer was put at the interface by hand. The potentials have no explicit long-range electrostatics. PET-MAD's energies favour large dipoles more than r²SCAN's do, so it probably exaggerates differences between layers. The slab's free faces can set its gap. The melt's height is fixed by an assumed volume for each oxide, which the added thickness mostly repeats.", "note": "This is one small glass. Its step scatters from glass to glass by 0.6 to 1.2 V, depending on the layer, so only the mean of many is a prediction. A state's shares are as the DFT code divides it among the atoms, and another division would give other shares.", "zero_of_the_shifts": "The blank only adds HfO₂ to HfO₂, which should shift nothing, yet its vacuum step lies 0.26 ± 0.05 V from that of the stack with no layer, for an unknown cause. So the zero of these shifts is unsure by about that much, and those from the blank were mostly more negative than the measured ones.", "threshold_shift_of_all_cells_V": {"mean": -0.288, "standard_error": 0.077, "cells": 128, "mean_from_the_stack_with_no_layer": -0.024}, "r2SCAN": {"vacuum_step_hafnia_less_silica_eV": -2.056, "slab_gap_eV": 3.677, "highest_filled_state_shares": {"O": 0.95, "Si": 0.02, "Hf": 0.01, "Y": 0.01, "Lu": 0.01}, "lowest_empty_state_shares": {"O": 0.4, "Si": 0.0, "Hf": 0.6, "Y": 0.0, "Lu": 0.0}, "threshold_shift_V": 0.438, "largest_force_left_eV_per_angstrom": 0.096, "dopants": {"Lu": {"effective_coordination_number": 4.99, "oxygen_bond_angstrom": 2.196, "share_of_its_oxygens_on_Si": 0.6, "share_of_its_oxygens_on_Hf": 0.4}, "Y": {"effective_coordination_number": 4.99, "oxygen_bond_angstrom": 2.269, "share_of_its_oxygens_on_Si": 0.52, "share_of_its_oxygens_on_Hf": 0.59}}, "Si_O_Si_bridges": 38, "oxygens_on_one_Si": 21, "O_O_bonds": 0}, "structure_from_the_learned_potentials": {"cell_angstrom": [10.5, 10.5, 29.0], "elements": "O O O O O O Si Si O Si Si O Si Si O O O Si O O O O O Si O Si O O O O O O Si O O Si Si Si O Si O O O O Si O O O Si O O Si Si Si O Si O O O Si O Si O O O Si O O O Si O O O Hf O Hf O O Hf O O O O O Hf Hf O O O O O O Hf O Hf O O O O Hf O O O O O O Hf Hf Hf Hf O O Hf O O O Hf Hf O O O Hf O O O Hf Hf Hf O Hf O O O Hf Hf O O Hf O O O O O Hf O O O Y O O O Y O O Y Y Lu O Y O O Lu O Y", "tags": "01001011010111000000111110000110010111011001010100001110001000111111111121122112221212221211211211112221111212112222212221212222212112111211211111111111111111111111", "positions_angstrom": [[6.141, 8.973, 7.398], [8.482, 3.618, 10.828], [9.391, 1.949, 9.158], [10.166, 5.298, 6.352], [1.172, 7.653, 9.849], [6.963, 2.756, 8.511], [8.347, 3.166, 9.296], [0.986, 0.876, 13.739], [1.742, 6.793, 5.58], [4.042, 9.629, 10.761], [8.683, 5.002, 6.958], [8.725, 0.599, 11.256], [0.697, 5.692, 13.465], [3.407, 4.319, 18.793], [5.403, 3.307, 6.553], [3.148, 7.397, 7.757], [1.824, 9.548, 8.081], [3.17, 6.574, 6.352], [3.683, 3.306, 8.531], [4.172, 9.455, 9.148], [5.477, 9.954, 11.411], [4.947, 1.255, 15.346], [8.716, 6.992, 10.712], [2.383, 3.405, 9.552], [3.486, 6.118, 10.307], [0.199, 6.823, 6.102], [8.494, 9.266, 6.674], [4.538, 7.1, 5.624], [6.724, 8.22, 5.103], [1.677, 1.898, 9.509], [3.149, 0.4, 11.17], [7.877, 6.436, 6.737], [0.592, 8.653, 8.668], [1.329, 4.576, 9.523], [10.077, 9.801, 9.152], [9.008, 0.421, 9.699], [2.331, 7.133, 10.905], [6.19, 9.584, 12.825], [7.638, 0.006, 8.912], [7.356, 7.12, 11.513], [1.976, 4.923, 14.016], [3.407, 5.007, 6.604], [8.854, 4.558, 8.532], [1.342, 6.485, 12.047], [5.357, 8.448, 6.041], [10.107, 4.72, 12.77], [4.016, 9.436, 6.383], [4.691, 3.112, 18.728], [8.147, 7.855, 5.892], [7.968, 3.675, 6.273], [6.979, 1.038, 6.565], [7.304, 10.127, 7.386], [6.212, 4.606, 12.614], [5.08, 5.778, 10.053], [7.28, 8.454, 12.444], [4.506, 4.257, 7.52], [0.11, 7.644, 7.504], [5.345, 5.358, 8.433], [3.603, 7.063, 15.617], [3.329, 9.028, 7.832], [9.567, 7.525, 5.124], [6.842, 2.643, 6.901], [6.048, 7.015, 10.479], [7.601, 1.768, 15.768], [3.226, 8.379, 11.409], [6.471, 0.765, 15.268], [6.827, 3.189, 12.975], [0.946, 1.396, 12.149], [5.443, 4.594, 11.13], [2.093, 1.563, 11.036], [1.301, 9.83, 13.949], [10.014, 1.414, 14.222], [10.376, 3.605, 23.895], [10.345, 9.286, 18.392], [2.186, 1.754, 14.455], [10.375, 10.295, 22.37], [5.125, 9.177, 22.082], [6.856, 5.359, 20.019], [5.229, 1.454, 19.831], [5.124, 6.455, 21.883], [5.126, 3.925, 22.073], [6.873, 3.606, 23.893], [10.4, 9.647, 16.436], [8.625, 9.18, 22.077], [4.876, 5.449, 15.789], [6.875, 5.044, 22.363], [10.377, 6.411, 23.835], [10.373, 1.162, 23.847], [4.576, 5.446, 18.062], [1.624, 9.175, 22.078], [10.419, 5.303, 20.187], [3.481, 5.17, 20.248], [1.624, 7.703, 23.467], [3.36, 0.258, 20.237], [3.318, 9.354, 18.511], [8.626, 3.93, 22.081], [1.912, 5.194, 18.306], [5.024, 9.045, 13.802], [5.084, 8.203, 18.048], [4.9, 8.619, 15.69], [5.133, 1.204, 21.886], [8.625, 6.458, 21.88], [3.372, 8.851, 23.897], [6.868, 0.015, 20.166], [2.37, 2.961, 19.025], [3.356, 7.798, 19.932], [5.136, 6.737, 19.665], [1.625, 2.456, 23.472], [8.63, 6.627, 19.632], [5.124, 7.704, 23.47], [8.776, 2.758, 18.13], [8.63, 0.105, 18.23], [10.377, 5.042, 22.364], [3.376, 6.409, 23.839], [1.629, 6.452, 21.881], [10.373, 8.853, 23.894], [3.375, 10.29, 22.369], [6.85, 9.379, 18.378], [6.874, 6.412, 23.838], [6.875, 8.854, 23.896], [8.626, 1.21, 21.886], [1.518, 1.368, 19.862], [1.627, 3.923, 22.077], [10.306, 7.792, 19.849], [3.376, 3.603, 23.894], [3.376, 5.041, 22.364], [8.624, 7.708, 23.465], [5.126, 2.458, 23.468], [3.378, 1.161, 23.838], [8.64, 1.47, 19.76], [1.621, 1.203, 21.889], [6.572, 9.866, 16.246], [5.046, 0.223, 18.306], [6.875, 10.296, 22.371], [0.069, 3.883, 18.411], [0.649, 2.638, 16.986], [1.635, 0.162, 18.298], [8.625, 2.457, 23.472], [10.395, 2.593, 19.995], [6.872, 7.854, 19.812], [6.879, 1.163, 23.846], [2.851, 3.057, 11.23], [6.798, 4.825, 16.28], [1.568, 6.676, 19.696], [7.212, 5.889, 12.61], [9.01, 5.384, 17.984], [6.929, 2.51, 19.959], [3.336, 3.479, 13.616], [0.075, 6.7, 14.624], [1.585, 8.073, 18.078], [8.511, 7.986, 17.897], [3.124, 1.72, 16.442], [5.05, 4.928, 13.762], [6.282, 7.163, 15.692], [6.891, 3.946, 18.234], [1.47, 8.379, 15.481], [8.625, 2.188, 12.608], [3.766, 3.758, 15.902], [8.252, 6.462, 16.041], [3.251, 9.66, 16.474], [6.893, 0.316, 13.679], [9.547, 1.292, 16.355], [10.348, 0.03, 20.199], [10.053, 5.339, 10.653]]}, "structure_after_r2SCAN": {"cell_angstrom": [10.5, 10.5, 29.0], "elements": "O O O O O O Si Si O Si Si O Si Si O O O Si O O O O O Si O Si O O O O O O Si O O Si Si Si O Si O O O O Si O O O Si O O Si Si Si O Si O O O Si O Si O O O Si O O O Si O O O Hf O Hf O O Hf O O O O O Hf Hf O O O O O O Hf O Hf O O O O Hf O O O O O O Hf Hf Hf Hf O O Hf O O O Hf Hf O O O Hf O O O Hf Hf Hf O Hf O O O Hf Hf O O Hf O O O O O Hf O O O Y O O O Y O O Y Y Lu O Y O O Lu O Y", "tags": "01001011010111000000111110000110010111011001010100001110001000111111111121122112221212221211211211112221111212112222212221212222212112111211211111111111111111111111", "positions_angstrom": [[6.141, 8.973, 7.398], [8.477, 3.61, 10.811], [9.391, 1.949, 9.158], [10.166, 5.298, 6.352], [1.205, 7.674, 9.85], [6.963, 2.756, 8.511], [8.341, 3.16, 9.284], [1.091, 0.724, 13.44], [1.742, 6.793, 5.58], [4.128, 9.641, 10.739], [8.683, 5.002, 6.958], [8.711, 0.552, 11.225], [0.785, 5.568, 13.346], [3.661, 4.17, 18.318], [5.403, 3.307, 6.553], [3.148, 7.397, 7.757], [1.824, 9.548, 8.081], [3.17, 6.574, 6.352], [3.683, 3.306, 8.531], [4.172, 9.455, 9.148], [5.634, 9.973, 11.203], [5.082, 1.196, 15.057], [8.748, 6.939, 10.475], [2.342, 3.381, 9.45], [3.506, 6.124, 10.299], [0.199, 6.823, 6.102], [8.494, 9.266, 6.674], [4.538, 7.1, 5.624], [6.724, 8.22, 5.103], [1.726, 1.838, 9.343], [3.315, 0.472, 11.135], [7.877, 6.436, 6.737], [0.592, 8.653, 8.668], [1.298, 4.55, 9.391], [10.077, 9.801, 9.152], [9.011, 0.416, 9.676], [2.377, 7.166, 10.887], [6.407, 9.603, 12.568], [7.638, 0.006, 8.912], [7.435, 7.101, 11.34], [2.043, 4.767, 13.882], [3.407, 5.007, 6.604], [8.854, 4.558, 8.532], [1.407, 6.472, 12.02], [5.357, 8.448, 6.041], [10.16, 4.643, 12.659], [4.016, 9.436, 6.383], [4.983, 3.025, 18.323], [8.147, 7.855, 5.892], [7.968, 3.675, 6.273], [6.979, 1.038, 6.565], [7.304, 10.127, 7.386], [6.287, 4.594, 12.434], [5.09, 5.796, 10.007], [7.488, 8.456, 12.238], [4.506, 4.257, 7.52], [0.11, 7.644, 7.504], [5.345, 5.358, 8.433], [3.769, 7.0, 15.269], [3.329, 9.028, 7.832], [9.567, 7.525, 5.124], [6.842, 2.643, 6.901], [6.052, 7.037, 10.429], [7.734, 1.75, 15.526], [3.284, 8.41, 11.399], [6.606, 0.74, 15.009], [6.823, 3.178, 12.889], [0.938, 1.216, 11.867], [5.517, 4.553, 10.976], [2.143, 1.498, 10.861], [1.419, 9.678, 13.608], [10.145, 1.268, 13.982], [10.611, 3.436, 23.444], [10.56, 9.125, 18.013], [2.309, 1.612, 14.115], [10.609, 10.126, 21.918], [5.36, 9.008, 21.631], [7.092, 5.2, 19.565], [5.454, 1.336, 19.395], [5.359, 6.286, 21.432], [5.36, 3.756, 21.622], [7.107, 3.437, 23.441], [10.615, 9.54, 16.083], [8.859, 9.012, 21.626], [5.043, 5.385, 15.487], [7.109, 4.875, 21.912], [10.612, 6.242, 23.384], [10.607, 0.993, 23.395], [4.793, 5.362, 17.663], [1.858, 9.006, 21.627], [10.658, 5.127, 19.736], [3.694, 5.0, 19.801], [1.858, 7.534, 23.015], [3.586, 0.103, 19.812], [3.538, 9.216, 18.132], [8.86, 3.761, 21.63], [2.145, 5.021, 17.865], [5.232, 9.031, 13.511], [5.295, 8.092, 17.676], [5.093, 8.523, 15.358], [5.367, 1.035, 21.434], [8.859, 6.289, 21.429], [3.606, 8.682, 23.446], [7.087, -0.13, 19.743], [2.68, 2.772, 18.566], [3.574, 7.637, 19.532], [5.371, 6.594, 19.257], [1.859, 2.287, 23.02], [8.844, 6.47, 19.188], [5.359, 7.536, 23.018], [9.026, 2.622, 17.724], [8.847, -0.035, 17.842], [10.612, 4.873, 21.912], [3.61, 6.24, 23.388], [1.864, 6.284, 21.43], [10.608, 8.684, 23.442], [3.609, 10.121, 21.917], [7.077, 9.241, 17.974], [7.109, 6.243, 23.386], [7.11, 8.685, 23.444], [8.86, 1.041, 21.434], [1.751, 1.243, 19.424], [1.861, 3.754, 21.626], [10.535, 7.612, 19.441], [3.611, 3.434, 23.443], [3.61, 4.872, 21.913], [8.858, 7.539, 23.014], [5.361, 2.289, 23.016], [3.612, 0.992, 23.387], [8.873, 1.338, 19.35], [1.855, 1.034, 21.437], [6.774, 9.805, 15.899], [5.258, 0.103, 17.9], [7.11, 10.127, 21.919], [0.273, 3.762, 17.987], [0.887, 2.446, 16.628], [1.858, 0.029, 17.886], [8.86, 2.288, 23.021], [10.639, 2.456, 19.571], [7.107, 7.703, 19.4], [7.114, 0.994, 23.395], [2.777, 3.042, 11.113], [6.983, 4.73, 15.849], [1.811, 6.508, 19.255], [7.31, 5.868, 12.449], [9.23, 5.239, 17.539], [7.171, 2.361, 19.517], [3.465, 3.384, 13.387], [0.146, 6.569, 14.501], [1.808, 7.929, 17.677], [8.743, 7.856, 17.502], [3.21, 1.576, 16.136], [5.067, 4.96, 13.491], [6.47, 7.09, 15.39], [7.138, 3.766, 17.737], [1.682, 8.257, 15.147], [8.628, 2.143, 12.552], [3.923, 3.67, 15.677], [8.469, 6.345, 15.605], [3.438, 9.564, 16.113], [7.074, 0.35, 13.426], [9.719, 1.148, 16.055], [10.586, -0.122, 19.772], [10.078, 5.302, 10.553]]}, "run_times": ["melt and quench of 2 cells with the learned potential PET-MAD, 64 runs (164 atoms): 2,551 to 5,134 s each on 4 vCPUs (AMD EPYC, Intel Xeon).", "r²SCAN relaxation, 128 runs (164 atoms): 140 to 786 s each on 16 vCPUs (AMD EPYC, Intel Xeon).", "HSE06 single point, 4 runs (164 atoms): 558 to 772 s each on 16 vCPUs (AMD EPYC)."]}